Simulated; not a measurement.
{"formula": "Li3Nb4O12", "space_group": "P1", "property": "vacancy", "of": {"defect": "Li vacancy", "site": ["Li", "1a", 0.7341, 0.7716, 0.742], "charge": 0}, "method": {"name": "r²SCAN supercell, relaxed in a fixed cell", "program": "dft", "known_error": "In 25 pure metals the vacancy's energy was 0.3 eV from the measured one on average and up to 1.1 eV off, and five vacancies other than O's in compounds with a gap were 0.2 to 1.1 eV too low; no alloy or metallic compound was checked, and of magnetic compounds only two oxides, whose O vacancies were 0.3 and 0.9 eV too high."}, "notes": ["It is in an antiferromagnetic supercell of 114 atoms that repeats every 10.4 Å.", "In the compound the chemical potential of Li is at most its element's, and wherever it is lower, the vacancy costs less by as much.", "Only the neutral defect was calculated, though in a crystal with a gap a charged one may cost less.", "An element's sites are numbered in the order in which the structure lists them.", "The remaining notes are on the crystal's structure and ground state.", "Where the moments lie on non-metals, the gap in r²SCAN can be far narrower than a hybrid functional's.", "r²SCAN can choose the wrong magnetic order, or give one to a crystal that really has none."], "caution": "The crystal's structure or ground state is in some doubt; see the notes after the results.", "structure": {"cell": {"a": 5.143, "b": 5.173, "c": 9.713, "alpha": 75.17, "beta": 75.68, "gamma": 60.61}, "sites": [["Li", "1a", 0, 0, 0], ["Li", "1a", 0.2585, 0.2605, 0.241], ["Li", "1a", 0.7341, 0.7716, 0.742], ["Nb", "1a", 0.0667, 0.1507, 0.6737], ["Nb", "1a", 0.34, 0.3749, 0.9183], ["Nb", "1a", 0.6149, 0.6181, 0.1674], ["Nb", "1a", 0.8779, 0.8717, 0.404], ["O", "1a", 0.0701, 0.4904, 0.5645], ["O", "1a", 0.0905, 0.7402, 0.8201], ["O", "1a", 0.2408, 0.8651, 0.3079], ["O", "1a", 0.3357, 0.1062, 0.8184], ["O", "1a", 0.3515, 0.5953, 0.0679], ["O", "1a", 0.4883, 0.8896, 0.5726], ["O", "1a", 0.6011, 0.9837, 0.0634], ["O", "1a", 0.6084, 0.2311, 0.3081], ["O", "1a", 0.7255, 0.3588, 0.8178], ["O", "1a", 0.8617, 0.6032, 0.3104], ["O", "1a", 0.8645, 0.0647, 0.5706], ["O", "1a", 0.9879, 0.3522, 0.066]], "relaxed_in": "r²SCAN", "starting_structure": "a calculated one from the Alexandria database"}, "values": {"formation_energy_with_its_atom_put_in_its_element_eV": 5.12, "the_same_with_no_atom_moved_eV": 5.76, "element_as": "bcc Li (space group Im-3m)", "change_of_net_moment_muB": 1.0}, "ground_state": {"method": "r²SCAN", "program": "dft", "energy_above_hull_meV_per_atom": 87, "magnetic_order": "antiferromagnetic", "kind_of_order_is_decided_in_this_method": false}, "notes_on_the_results": {"notes": ["Of the sites that DFT relaxed, the cheapest is Li3.", "Relaxing moves the nearest atoms: 6 O by between 0.02 Å inwards and 0.12 Å outwards.", "The crystal's gap in r²SCAN is 0.83 eV, and the vacancy leaves no level deep in it, and no free electrons or holes.", "A learned potential (PET-OMat) finds the crystal itself ready to distort, which may be its own error, so DFT started from the undistorted crystal. Other minima weren't looked for, and one may be lower. Also relaxed: Li1, 0.12 eV higher (its largest move is Nb's 0.27 Å); Li2, 0.21 eV higher (its largest move is Nb's 0.27 Å).", "The remaining notes are on the crystal's structure and ground state.", "The crystal's relaxation began in space group R3 with 19 atoms in the primitive cell, and didn't keep that symmetry.", "Against the structure on which the magnetic orders were first compared, the lowest one's relaxation strains the crystal by up to 1.3% and shifts atoms by up to 0.19 Å."]}, "run_times": {"this_property": ["The learned potential PET-OMat, relaxations of a supercell with a vacancy (113 atoms, 3 defect positions): 3.4 min on 16 vCPUs (AMD EPYC).", "r²SCAN relaxation in a fixed cell, 4 runs (8 k-points, spin-polarised): from 4.3 min (113 atoms, 18 steps) to 10 min (113 atoms, 19 steps) on 16 vCPUs, summing to 25 min.", "r²SCAN single point, 6 runs (spin-polarised): from 42 s (38 atoms, 24 k-points) to 14 min (114 atoms, 36 k-points) on 16 vCPUs (Intel Xeon), summing to 33 min.", "Together these used 16 vCPU-hours.", "Its runs, timed or not, include those on the perfect crystal, but not any shared ones behind its element's energy."]}}